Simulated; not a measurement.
{"formula": "BaMo0.5Zr0.5(PO4)2", "space_group": "P-1", "property": "random alloy", "of": {"alloy": "BaMo1-xZrx(PO4)2", "x": 0.5}, "method": {"name": "r²SCAN+U (U = 2.7 eV on Mo) on a special quasirandom cell of 120 atoms, at 0 K and without the entropy of mixing; the gap is HSE06's without spin–orbit coupling, from that cell's highest filled level to its lowest empty one", "program": "The DFT code, and icet 4.0 for the arrangement", "known_error": "In our one test on a magnet of a 4d or 5d metal HSE06's gap was about 2 eV wider than the measured one, and in 44 magnetic insulators of 3d metals it missed by 0.7 eV on average."}, "notes": ["The gap is that of one small arrangement, whose outermost levels may lie on a few atoms, so it can differ in a larger cell.", "In our tests two codes' mixing energies differed by up to 1.3 meV per atom, which here would be 0.06 eV in the interaction parameter.", "r²SCAN+U can choose the wrong magnetic order for an end member, or give one to a crystal that really has none.", "The cell has only 10 shared sites, so it is a rough stand-in for a random alloy.", "The distances are means over each shared site's 6 nearest atoms."], "structure": {"cell": {"a": 4.959, "b": 4.965, "c": 7.897, "alpha": 86.37, "beta": 86.64, "gamma": 64.73}, "sites": [["Ba", "1a", 0, 0, 0], [{"Mo": 0.5, "Zr": 0.5}, "1b", 0, 0, 0.5], ["P", "2i", 0.3668, 0.3685, 0.285], ["O", "2i", 0.2295, 0.2374, 0.4282], ["O", "2i", 0.2406, 0.7079, 0.3092], ["O", "2i", 0.291, 0.7724, 0.6897], ["O", "2i", 0.3098, 0.3135, 0.1075]], "relaxed_in": "r²SCAN+U", "starting_structure": "one between the relaxed BaMo(PO4)2 and BaZr(PO4)2, both begun in the structure of BaMo(PO4)2, which is a measured one from the Crystallography Open Database"}, "values": {"band_gap_eV": 2.06, "mixing_energy_meV_per_atom": 1.5, "interaction_parameter_eV_per_shared_site": 0.073, "formation_energy_eV_per_atom": -2.936, "net_spin_moment_μB_per_atom": null, "mean_sizes_of_spin_moments_in_atomic_spheres_μB": {"Mo": 1.11}, "density_g_per_cm3": 3.98, "volume_Å3_per_atom": 14.62, "volume_above_vegards_law_percent": 0.0, "mean_nearest_neighbour_distances_Å": {"Mo–O": 2.03, "Zr–O": 2.08}}, "ground_state": {"method": "r²SCAN+U", "program": "dft", "energy_above_hull_meV_per_atom": 2}, "notes_on_the_results": {"notes": ["The cell's spins were started in the antiferromagnetic order that was found for BaMo(PO4)2, with its ions' orbitals filled as in the end members. No other start was tried, so a lower state may exist, and a real alloy's spins may be disordered. The mixing energy is taken from each end member's own lowest state, which for BaZr(PO4)2 has no moments.", "The cell's net moment of 0.05 μB per atom doesn't count as a value, since it depends on how this one arrangement shares the atoms between the two directions of spin.", "The structure is the supercell's average, in BaMo(PO4)2's symmetry, and the atoms lie up to 0.14 Å from its sites. A learned potential took the relaxation's first steps, and DFT finished it.", "The formation energy is relative to bcc Ba, Mo's fitted energy, ω-Zr (not its usual form), black P (measured enthalpies usually start from red P or else from white P, which lies higher) and O₂'s fitted energy."]}, "run_times": {"this_property": ["r²SCAN+U single point, 13 runs: from 5 s (12 atoms, 63 k-points, light settings) to 23 s (12 atoms, 60 k-points, spin-polarised) on 4 vCPUs, summing to 2.6 min.", "r²SCAN+U single point, 9 runs (spin-polarised): from 7 s (24 atoms, 36 k-points, light settings) to 39 s (24 atoms, 120 k-points) on 16 vCPUs (AMD EPYC), summing to 2.3 min.", "r²SCAN+U search for the lowest filling of the orbitals, 3 runs (spin-polarised, light settings): from 21 s (24 atoms, 12 k-points) to 67 s (12 atoms, 18 k-points) on 4 vCPUs, summing to 2.2 min.", "r²SCAN+U relaxation, 3 runs (spin-polarised): from 14 s (12 atoms, 63 k-points, 8 steps) to 39 s (24 atoms, 45 k-points, 12 steps) on 16 vCPUs, summing to 68 s.", "r²SCAN+U single point with band energies, 2 runs (24 atoms, 120 k-points, spin-polarised): 24 s (bands at 45 k-points) and 40 s (bands at 147 k-points) on 16 vCPUs (AMD EPYC).", "The learned potential PET-MAD, first guess at the structure, which DFT may not use (24 atoms): 14 s on 4 vCPUs (Intel Xeon).", "r²SCAN single point, 4 runs: from 9 s (12 atoms, 224 k-points) to 17 s (24 atoms, 112 k-points) on 16 vCPUs (AMD EPYC), summing to 52 s.", "r²SCAN relaxation, 2 runs (24 atoms): 14 s (36 k-points, 6 steps) and 14 s (16 k-points, 7 steps) on 16 vCPUs (AMD EPYC).", "r²SCAN single point with band energies, 2 runs (12 atoms, 224 k-points): 10 s (bands at 194 k-points) and 10 s (bands at 68 k-points) on 16 vCPUs (AMD EPYC).", "The learned potential PET-OMat, relaxations of the shaken end members, with the choice of their supercell (120 atoms): 2.8 min on 4 vCPUs (AMD EPYC).", "icet and the learned potential PET-OMat, search for a special quasirandom structure, and its relaxation to start DFT from (120 atoms): 91 s on 4 vCPUs (AMD EPYC).", "r²SCAN+U relaxation, unconverged (120 atoms, 8 k-points, spin-polarised, 6 steps): 6.1 min on 16 vCPUs (AMD EPYC).", "r²SCAN+U relaxation (120 atoms, 8 k-points, spin-polarised, 2 steps): 2.4 min on 16 vCPUs (AMD EPYC).", "r²SCAN+U single point (120 atoms, 30 k-points, spin-polarised): 9.1 min on 16 vCPUs (AMD EPYC).", "r²SCAN+U single point with band energies, 2 runs (120 atoms, 30 k-points, spin-polarised): 14 min (bands at 60 k-points) and 18 min (bands at 64 k-points) on 16 vCPUs (AMD EPYC).", "HSE06 single point with band energies, 2 runs (120 atoms, 4 k-points, bands at 3 k-points, spin-polarised): 8.9 to 11 min each on 32 vCPUs (AMD EPYC).", "PBEsol+U single point, 2 runs (120 atoms, 2 k-points, spin-polarised): 25 to 32 s each on 16 vCPUs (AMD EPYC).", "PBEsol+U search for the lowest filling of the orbitals (120 atoms, 2 k-points, spin-polarised, light settings): 7.4 min on 16 vCPUs (AMD EPYC).", "Together these used 28 vCPU-hours.", "Its runs, timed or not, include those on its pure end members."]}}